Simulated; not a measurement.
{"formula": "Ni5SnGe", "space_group": "P4/mmm", "property": "optical response and colour of a metal", "method": {"name": "r²SCAN", "program": "dft", "known_error": "In our tests on 21 metals, its reflectance near 633 nm missed the measured one by 4 percentage points in the median, but by 19 to 28 in copper, TiN and AuAl₂, and in an earlier test by 38 in VN."}, "notes": ["The spectrum is that of independent particles, without local fields or spin–orbit coupling. The free electrons' damping isn't calculated, but taken as 0.1 eV. The transitions between bands are smeared by 0.1 eV, and their lifetimes, which would smooth peaks and dips, are left out.", "A reflectance is a flat surface's at normal incidence, and the colour is that of its mirror reflection in daylight. They and ε are means over polarisations. The film is free-standing and has that mean ε, and the sunlight is AM1.5G. The sphere is far smaller than the wavelength, and a value for a range is a mean over photon energy.", "The lowest plasmon is taken as the first energy at which ε₁ rises through zero with an ε₂ under 2, or under 5 if that zero is sharp. The strongest peak of energy loss can lie far higher. Over 8 eV ε₁ often grazes zero, so the plasmon can be many eV wide, and another zero could have counted. Its energy hasn't been tested against measurement."], "values": {"unscreened_plasma_energy_of_free_electrons_eV": 2.88, "least_unscreened_plasma_energy_over_polarisations_eV": 2.77, "polarisation_of_plasmon_and_onset": "along c", "lowest_plasmon_eV": 15.96, "interband_onset_eV": null, "reflectance_percent": {"450 nm": 48, "550 nm": 59, "633 nm": 63, "650 nm": 63}, "permittivity_at_633_nm": {"ε1": -7.7, "ε2": 18}, "interband_ε2": {"0.5 eV": 42, "0.75 eV": 101, "1 eV": 66, "1.25 eV": 47, "1.5 eV": 32, "2 eV": 17, "3 eV": 10, "5 eV": 7.1}, "plasmonic_quality_−ε1/ε2_at_633_nm": 0.44, "colour_CIELAB": {"L*": 81, "a*": 0, "b*": 10, "C*": 10}, "sunlight_absorbed_by_an_opaque_piece_percent": 36, "daylight_through_a_10_nm_film_percent": 28, "width_of_hyperbolic_range_eV": 0.0, "absorption_of_a_small_sphere_in_water_um2_per_um3": {"400 to 700 nm": 21, "700 to 1350 nm": 3.7}, "mean_interband_ε2_from_800_to_2500_nm": 62}, "structure": {"cell": {"a": 3.731, "c": 6.42}, "sites": [["Ni", "1a", 0, 0, 0], ["Ni", "4i", 0, 0.5, 0.2824], ["Sn", "1c", 0.5, 0.5, 0], ["Ge", "1b", 0, 0, 0.5]], "relaxed_in": "r²SCAN", "starting_structure": "a calculated one from the Alexandria database"}, "ground_state": {"method": "r²SCAN", "program": "dft", "energy_above_hull_meV_per_atom": 57, "magnetic_order": "none"}, "notes_on_the_results": {"notes": ["The free electrons' plasma energy is 2.88 eV (2.8 across c and 3.1 along c). The plasmon is given for light polarised along c, where the crystal conducts best. That polarisation's ε₁ first rises through zero at 0.34 eV, but with an ε₂ of 31 that is too damped to count as a plasmon. The lowest zero that is sharp, or has little loss, is the plasmon at 15.96 eV.", "Up to 8 eV, the mean ε₂ of the transitions between bands has a local peak of 103 at 0.8 eV. For light polarised along c, the ε₂ of the transitions between bands is already over 1 at 0.3 eV, the lowest energy that is looked at, so no onset is given. A clear window, in which it stays under 1 just above the plasmon, is looked for only where the plasmon lies under 5 eV.", "At 633 nm, depending on the polarisation, it reflects 66% across c and 56% along c, a contrast of 9 points by the unrounded values.", "The absorption of a small sphere of it in water has no strong, clear peak between 0.5 and 5 eV, but rises to 54 μm² per μm³ by 5 eV. The sphere's plasmon needs ε₁ near −3.5 and a small ε₂.", "From 6.88 eV to 7.73 eV, ε₁ is negative for one polarisation and positive for another, and that is the widest of several such stretches. But to count as hyperbolic it has to be larger in size than ε₂ in both, and no such range is 0.05 eV wide. Within that stretch it comes nearest at 7.55 eV, where ε is −0.62 + 5.5i across c and 0.72 + 6.5i along c."]}, "run_times": {"this_property": ["r²SCAN single point with independent-particle optics (7 atoms, 640 k-points, 320-point k-mesh for the optics, 115 bands, k·p interpolation between the k-points): 62 s on 4 vCPUs (AMD EPYC)."]}}